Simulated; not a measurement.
{"formula": "Sc2IrPd", "space_group": "P4/mmm", "property": "Mössbauer parameters", "of": {"nucleus": "193Ir"}, "method": {"name": "r²SCAN", "program": "dft", "known_error": "These runs use's own PAW data, which differ from the ground state's."}, "notes": ["Spin–orbit coupling is left out, which can move the gradients at and beside Ir. In our tests it moved some heavy elements' by next to nothing, and Bi's in Bi₂Se₃ by over half."], "values": {"sites": {"Ir": {"isomer_shift_mm_per_s": 1.36, "quadrupole_splitting_mm_per_s": 0.82, "Vzz_1e21_V_per_m2": 5.32, "asymmetry": 0, "Vzz_axis": "along c"}}}, "structure": {"cell": {"a": 3.181, "c": 6.799}, "sites": [["Sc", "2g", 0, 0, 0.2427], ["Ir", "1c", 0.5, 0.5, 0], ["Pd", "1d", 0.5, 0.5, 0.5]], "relaxed_in": "r²SCAN", "starting_structure": "a calculated one from the Open Quantum Materials Database"}, "ground_state": {"method": "r²SCAN", "program": "dft", "energy_above_hull_meV_per_atom": 17, "magnetic_order": "none"}, "notes_on_the_results": {"notes": ["The parameters are for atoms at rest. Velocities are for the γ ray of 73 keV. The splitting has the sign of eQVzz, for the ground level's tabulated quadrupole moment Q of +751 mb (Stone, IAEA, INDC(NDS)-0833, 2021).", "By Löwdin's projections in the DFT code, Ir's d orbitals hold 8.12 electrons, and dxy + dx²−y² − (dxz + dyz)/2 − dz² is −0.08, with z along the axis of Vzz. These counts move charge from anions to cations, so they compare only between sites with like neighbours, and to about 0.03 electron. A positive imbalance makes Vzz more positive, but uneven p orbitals, which aren't counted, often outweigh it.", "The isomer shift is against Ir metal, from the density at the nucleus by a straight line that is fitted to the measured shifts of 7 sites. So few sites make the known error itself unsure, and five of them are complex ions, which we calculated in salts of our own choice.", "The remaining notes are on the crystal's structure and ground state.", "The crystal lies 17 meV per atom above another structure of this formula, one from the Materials Project in space group Fm-3m."]}, "run_times": {"this_property": ["r²SCAN single point with electric field gradients (4 atoms, 14,256 k-points): 2.4 min on 4 vCPUs (Intel Xeon).", "r²SCAN single point with electric field gradients on a coarser k-mesh as a check (4 atoms, 5,776 k-points): 57 s on 4 vCPUs (Intel Xeon).", "r²SCAN single point (4 atoms, 3,072 k-points): 36 s on 4 vCPUs (Intel Xeon).", "Together these used 16 vCPU-minutes."]}}